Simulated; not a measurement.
{"series": "Ti(cyclo[CCHCHCHCH])Cl3*, on the clean faces of conductors", "what_changes": "the face", "about": "These values are gathered from the members' own records, and the series may have further members that aren't given here. A pair of members is compared in the methods that have both. The methods disagree on it if two put it in opposite orders, each by more than any stated margin, and it's otherwise too close to tell if one is within that margin. Signs are counted likewise. A percentage is null where the mean size is within the margin. Agreement between methods doesn't show that they're right.", "quantities": [{"quantity": "the energy of Ti(solid) + 5 CH4(g) + 3 HCl(g) → Ti(cyclo[CCHCHCHCH])Cl3* + 9.5 H2(g), in eV", "methods_and_checks": ["Plane-wave PAW DFT. rev-vdW-DF2 made the structures and vibrations, from starts that learned potentials proposed, and r²SCAN+rVV10, optB88-vdW and RPBE are single points on those structures. optB88-vdW is close kin to rev-vdW-DF2, so their agreement shows little, and RPBE has no dispersion, so it binds large fragments too weakly. A star marks what is adsorbed. Each fragment is alone in its cell on a clean face, where a film that grows is crowded and rough. Energies are electronic, with no zero-point energy unless they say so. Against 9 binding energies of H, O and small molecules on Ru, Rh and Ir, derived from measurements, the mean absolute error was 0.33 eV (29% of the mean size) in rev-vdW-DF2, 0.49 (43%) in r²SCAN+rVV10, 0.33 (29%) in optB88-vdW and 0.29 (25%) in RPBE. In rev-vdW-DF2, all of them were too strong. RPBE's error is mostly that of NH₃ and two alkanes, which it binds too weakly or not at all. In rev-vdW-DF2, 7 differences between them of over 0.2 eV (0.61 on average) were 25% off, and 100% had the right sign. So rev-vdW-DF2 missed our pass mark (0.2 eV and 25%, with differences under 50% off and 85% right in sign). Trends between faces are barely tested. No measured case had a halogen, a precursor or a large ligand, or was on Mo or a compound. In all 26 whole reactions that were checked against tabulated enthalpies (of metal halides, carbonyls and RuO₄), all four methods put the way from the gaseous precursor to the film too far uphill, by a mean 1.6 to 1.9 eV a molecule (47% to 57% of the mean size). Their spread doesn't show this error, and how it's shared among the steps is unknown."], "members": [{"member": "Al₃Ti(110)", "rev-vdW-DF2": -0.11, "r²SCAN+rVV10": 0.33, "optB88-vdW": -0.42, "RPBE": 2.3}, {"member": "C49-TiSi₂(021)", "rev-vdW-DF2": 0.26, "r²SCAN+rVV10": 0.62, "optB88-vdW": -0.08, "RPBE": 2.59}, {"member": "C54-TiSi₂(111)", "rev-vdW-DF2": 0.66, "r²SCAN+rVV10": 1.1, "optB88-vdW": 0.3, "RPBE": 2.72}, {"member": "C54-TiSi₂(131)", "note": "It has a ring that lies on the slab, and holds its Ti by only one carbon, so it's well on the way to splitting. In DFT 1 of its 5 starts didn't stay whole, and the lowest of those became TiCl3* + cyclo[CCHCHCHCH]*, so this minimum may be a high and short-lived one, whose energy is no guide to how strongly the face binds it.", "rev-vdW-DF2": -1.5, "r²SCAN+rVV10": -1.15, "optB88-vdW": -1.68, "RPBE": 1.65}, {"member": "TiN(100)", "rev-vdW-DF2": -1.46, "r²SCAN+rVV10": -1.54, "optB88-vdW": -1.95, "RPBE": 1.68}, {"member": "TiSi(210)", "note": "It is 0.19 eV higher in rev-vdW-DF2 in the lowest pose found with no bond past the usual limit.", "rev-vdW-DF2": -1.02, "r²SCAN+rVV10": -0.46, "optB88-vdW": -1.22, "RPBE": 2.15}, {"member": "Ti₅Si₃(0001)", "note": "It has no spin in r²SCAN+rVV10, which would make the slab a stronger magnet. Its energy includes rev-vdW-DF2's change with spin less the clean slab's, of -0.04 eV. It had the program's warning on its electronic state: changed order, unconfirmed state. It is 0.88 eV higher in rev-vdW-DF2 in the lowest pose found with no bond past the usual limit.", "rev-vdW-DF2": -2.4, "r²SCAN+rVV10": -1.98, "optB88-vdW": -2.44, "RPBE": 0.9}, {"member": "γ-TiAl(110)", "rev-vdW-DF2": -0.03, "r²SCAN+rVV10": 0.36, "optB88-vdW": -0.36, "RPBE": 2.29}], "agreement": {"margin": 0.05, "all methods but RPBE": {"on_each_member's_sign": {"agree": 5, "disagree": 3}, "on_each_pair's_order": {"agree": 26, "disagree": 0, "too_close_to_tell": 2}}, "all methods": {"on_each_member's_sign": {"agree": 1, "disagree": 7}, "on_each_pair's_order": {"agree": 26, "disagree": 0, "too_close_to_tell": 2}}, "r²SCAN+rVV10 against rev-vdW-DF2": {"on_each_member's_sign": {"agree": 6, "disagree": 1, "too_close_to_tell": 1}, "on_each_pair's_order": {"agree": 26, "disagree": 0, "too_close_to_tell": 2}, "mean_difference": 0.36, "mean_absolute_difference_as_percent_of_the_mean_size": 40.9, "mean_absolute_difference_in_changes_between_members_as_percent_of_their_mean_size": 14.7}, "optB88-vdW against rev-vdW-DF2": {"on_each_member's_sign": {"agree": 6, "disagree": 1, "too_close_to_tell": 1}, "on_each_pair's_order": {"agree": 27, "disagree": 0, "too_close_to_tell": 1}, "mean_difference": -0.281, "mean_absolute_difference_as_percent_of_the_mean_size": 30.2, "mean_absolute_difference_in_changes_between_members_as_percent_of_their_mean_size": 12.7}, "RPBE against rev-vdW-DF2": {"on_each_member's_sign": {"agree": 2, "disagree": 5, "too_close_to_tell": 1}, "on_each_pair's_order": {"agree": 26, "disagree": 0, "too_close_to_tell": 2}, "mean_difference": 2.73, "mean_absolute_difference_as_percent_of_the_mean_size": 294.1, "mean_absolute_difference_in_changes_between_members_as_percent_of_their_mean_size": 45.5}}}]}